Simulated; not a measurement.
{"formula": "C6H2Cl4", "space_group": "P2_1/c", "property": "effective masses", "method": {"name": "r²SCAN+rVV10 without spin–orbit coupling or phonons, as the bare bands' conductivity masses, averaged over each edge's carriers at 300 K", "program": "The DFT code and BoltzTraP2 26.3.1"}, "notes": ["A carrier's mass is the harmonic mean over directions.", "The distance to the next band is the least at one k-point, among the states within 0.1 eV of the edge.", "Values are capped at 50 mₑ. A heavier mass is only rough, and the interpolation's noise can make it far too light.", "Coordinates of k are in the reciprocal axes of the conventional cell.", "The remaining notes are on the crystal's structure and ground state.", "In a crystal of molecules, the gap in r²SCAN+rVV10 was typically 35 to 45% narrower than by G₀W₀ in our tests."], "values": {"electron_mass_mₑ": 3.1, "electron_masses_by_direction_mₑ": {"at 27° from [10−1]": 2.3, "along b": 3.3, "at 21° from [101]": 4.3}, "electron_density_of_states_mass_mₑ": 3.0, "effective_density_of_conduction_states_at_300_K_per_cm3": 1.3e+20, "conduction_bottom_at": "zone-boundary point k = (0.5, 0, 0)", "distance_to_the_next_conduction_band_eV": 0.02, "hole_mass_mₑ": 4.9, "hole_masses_by_direction_mₑ": {"along a": 1.7, "along b": "over 50", "normal to the ab plane": "over 50"}, "hole_density_of_states_mass_mₑ": 8.7, "effective_density_of_valence_states_at_300_K_per_cm3": 6.4e+20, "valence_top_at": "Γ", "distance_to_the_next_valence_band_eV": 0.0}, "structure": {"cell": {"a": 3.723, "b": 10.341, "c": 9.65, "beta": 102.61}, "sites": [["C", "4e", 0.0088, 0.1285, 0.0432], ["C", "4e", 0.1897, 0.5938, 0.5908], ["C", "4e", 0.1986, 0.0343, 0.1344], ["H", "4e", 0.3375, 0.6667, 0.6613], ["Cl", "4e", 0.0179, 0.2117, 0.5936], ["Cl", "4e", 0.4457, 0.0742, 0.3012]], "relaxed_in": "r²SCAN+rVV10", "starting_structure": "a measured one, of the deuterated compound, from the Crystallography Open Database"}, "ground_state": {"method": "r²SCAN+rVV10", "program": "dft", "energy_above_hull_meV_per_atom": 159, "magnetic_order": "none"}, "notes_on_the_results": {"notes": ["Holes, whose edge lies at Γ: 1.70 mₑ along a, 69 along b and 70 normal to the ab plane, with a harmonic mean of 4.86. Their density-of-states mass, with all bands and valleys, is 8.70 mₑ. At the edge's own wavevector, the next band lies 0.04 eV lower. Among the states within 0.1 eV of the edge, that vertical distance falls to zero.", "The remaining notes are on the crystal's structure and ground state.", "Its volume ends 6% smaller than in the measured structure from which it began. The calculation leaves out thermal and zero-point expansion."], "on_the_method": {"known_error": "We have no test on crystals of molecules or on bands as narrow as its electrons' and holes', whose masses depend strongly on the functional, and whose real carriers often hop as small polarons."}}, "run_times": {"this_property": ["r²SCAN+rVV10 single point with band energies, 5 runs (24 atoms, 36 k-points): from 8 s (bands at 56 k-points) to 21 s (bands at 320 k-points) on 16 vCPUs (AMD EPYC), summing to 75 s.", "BoltzTraP2, band interpolation and Boltzmann transport (24 atoms, 6 bands, 558 irreducible k-points): 6 s on 4 vCPUs (AMD EPYC).", "Together these used 20 vCPU-minutes."]}}